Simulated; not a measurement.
{"formula": "C12H8B2I2", "space_group": "C2/m", "property": "Bader charges", "method": {"name": "r²SCAN+rVV10, with Bader's analysis of the density", "program": "our DFT code", "known_error": "In our tests on over 100 crystals, our DFT code's and VASP's mean charges of an element differed by 0.01 e in the median, and by about 0.3 e at most, in perchlorates, where our DFT code's match a calculation with all the electrons."}, "notes": ["Sites are numbered by element in the order of the structure's list, and are given only where an element's atoms differ by 0.05 e or more.", "A Bader charge is not an oxidation state: in a salt it's usually smaller, and in an alloy it also counts how the atoms share the space.", "Our own script averages the atoms' charges, and gives any maximum of the density on a bond between two like atoms of a non-metal or metalloid to those atoms.", "The values leave out spin–orbit coupling.", "The remaining notes are on the crystal's structure and ground state.", "With spin–orbit coupling a gap in r²SCAN+rVV10 is usually too narrow, so it needn't be nearer the real one than the gap without."], "caution": "The crystal's structure or ground state is in some doubt; see the notes after the results.", "values": {"mean_charges_e": {"C": -0.27, "H": 0.06, "B": 1.74, "I": -0.37}, "charges_of_unlike_sites_e": {"C1": -0.04, "C2": -0.72, "C3": -0.04}, "mean_basin_volumes_Å3": {"C": 12.0, "H": 6.7, "B": 4.5, "I": 45.7}}, "structure": {"cell": {"a": 10.044, "b": 14.305, "c": 4.149, "beta": 93.05}, "sites": [["C", "8j", 0.0573, 0.2348, 0.4134], ["C", "8j", 0.0601, 0.4049, 0.4152], ["C", "8j", 0.1151, 0.3191, 0.331], ["H", "8j", 0.1017, 0.1692, 0.3435], ["H", "8j", 0.2048, 0.3182, 0.1965], ["B", "4i", 0.3761, 0, 0.6629], ["I", "4i", 0.185, 0, 0.8866]], "relaxed_in": "r²SCAN+rVV10", "starting_structure": "a measured one from the Crystallography Open Database"}, "ground_state": {"method": "r²SCAN+rVV10", "program": "our DFT code", "energy_above_hull_meV_per_atom": 131, "magnetic_order": "none"}, "notes_on_the_results": {"notes": ["The remaining notes are on the crystal's structure and ground state.", "Its volume ends 6% smaller than in the measured structure from which it began. The calculation leaves out thermal and zero-point expansion.", "In our tests on crystals of molecules, so narrow a gap in r²SCAN+rVV10 was typically 25 to 40% narrower than HSE06's, which may itself be too narrow."]}, "run_times": {"this_property": ["Our DFT code, r²SCAN+rVV10 single point with Bader charges (24 atoms, 144 k-points): 13 s on 16 vCPUs (AMD EPYC)."]}}